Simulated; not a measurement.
{"formula": "Y6IrI10", "space_group": "P-1", "property": "surface energy and band edges", "of": {"face": "(0 1 0)", "termination": "I, with I at 0.76 Å and Y at 1.54 Å beneath it as cut"}, "method": {"name": "r²SCAN+rVV10 on a slab, with HSE06 for the band edges that are marked so", "program": "dft", "known_error": "Magnets with a gap are untested, and on ten faces of other crystals ionisation energies were on average 0.8 eV too low in r²SCAN and 0.4 eV off in HSE06, and up to 1.7 and 1.1 too low."}, "notes": ["The slab was started in the crystal's magnetic order, and no other was tried at the face.", "The cut breaks 2.7 Y–I (3.28 Å) bonds per nm², for the two new faces together.", "The slab's atoms weren't shaken in DFT, so any distortion that orders the orbitals at the face may have been missed. In our tests with a U on six faces whose ions have a choice of orbitals, shaking lowered two surface energies, by 12 and 23%.", "The slab is bare and stoichiometric. A learned potential (PET-OMat) chose its cut and starting positions, from which r²SCAN+rVV10 relaxed it, with its middle held. A reconstruction may have been missed.", "The values leave out spin–orbit coupling.", "The remaining notes are on the crystal's structure and ground state.", "r²SCAN+rVV10 can choose the wrong magnetic order, or give one to a crystal that really has none."], "caution": "The crystal's structure or ground state is in some doubt; see the notes after the results.", "values": {"surface_energy_J_per_m2": 0.18, "ionisation_energy_eV": 4.05, "electron_affinity_eV": 3.85, "ionisation_energy_hse06_eV": 4.23, "electron_affinity_hse06_eV": 3.68, "gap_at_face_eV": 0.2, "tensile_surface_stress_averaged_over_directions_N_per_m": 0.0, "outer_atoms_move_out_from_slab_middle_A": {"I": 0.04}}, "structure": {"cell": {"a": 7.621, "b": 9.524, "c": 9.621, "alpha": 107.77, "beta": 97.2, "gamma": 105.14}, "sites": [["Y", "2i", 0.0294, 0.7171, 0.9163], ["Y", "2i", 0.115, 0.0403, 0.7532], ["Y", "2i", 0.3583, 0.1288, 0.1693], ["Ir", "1a", 0, 0, 0], ["I", "2i", 0.0876, 0.3736, 0.8162], ["I", "2i", 0.209, 0.7316, 0.6428], ["I", "2i", 0.2705, 0.0919, 0.468], ["I", "2i", 0.3615, 0.4615, 0.2771], ["I", "2i", 0.451, 0.8102, 0.0932]], "relaxed_in": "r²SCAN+rVV10", "starting_structure": "a calculated one from the Materials Project", "slab": {"atoms": 51, "thickness_A": 25.8, "surface_cell": {"a": 7.62, "b": 9.62, "gamma": 82.8}}}, "ground_state": {"method": "r²SCAN+rVV10", "program": "dft", "energy_above_hull_meV_per_atom": 0, "magnetic_order": "ferromagnetic", "kind_of_order_is_decided_in_this_method": false}, "notes_on_the_results": {"notes": ["The band edges in HSE06 rest on its gap for the crystal, of 0.55 eV. In our tests on eight semiconductors of Ru or Ir, HSE06's gaps were 0.3 eV wider than measured on average, and r²SCAN's were the nearer in six.", "The remaining notes are on the crystal's structure and ground state.", "The magnetic order is undecided, since a rougher run with opposed spins, which are slight within the atomic spheres, ended near or below parallel spins and wasn't followed up.", "In r²SCAN+rVV10, a gap as narrow as this crystal's is often half the real one, or less."]}, "run_times": {"this_property": ["The learned potential PET-OMat, first guess at the structure, which DFT may not use (17 atoms): 10 s on 4 vCPUs (Intel Xeon).", "The learned potential PET-OMat, screening and relaxations of candidate slabs, 3 runs (at most 96 atoms): from 39 s (1 face) to 4.7 min (20 faces) on 16 vCPUs (AMD EPYC), summing to 6.5 min.", "r²SCAN+rVV10 relaxation in a fixed cell, 6 runs (spin-polarised, cell with vacuum): from 75 s (34 atoms, 9 k-points, 4 steps) to 5.2 min (51 atoms, 9 k-points, 5 steps) on 16 vCPUs, summing to 17 min.", "r²SCAN+rVV10 single point, 12 runs (spin-polarised): from 26 s (17 atoms, 56 k-points) to 2.5 min (51 atoms, 12 k-points, cell with vacuum) on 16 vCPUs, summing to 16 min.", "r²SCAN+rVV10 single point with band energies, 5 runs (spin-polarised): from 14 s (17 atoms, 12 k-points, bands at 1 k-point) to 7.9 min (51 atoms, 12 k-points, bands at 17 k-points, cell with vacuum) on 16 vCPUs, summing to 19 min.", "HSE06 single point with band energies (17 atoms, 12 k-points, bands at 5 k-points, spin-polarised): 2.1 min on 32 vCPUs (Intel Xeon).", "PBEsol+U single point (17 atoms, 8 k-points, spin-polarised): 21 s on 4 vCPUs (AMD EPYC).", "HSE06 single point (17 atoms, 12 k-points, spin-polarised): 5.4 min on 32 vCPUs (AMD EPYC).", "HSE06 single point with band energies (17 atoms, 12 k-points, bands at 14 k-points, spin-polarised): 2.1 min on 32 vCPUs (AMD EPYC).", "HSE06 single point, 3 runs (34 atoms, 6 k-points, spin-polarised, cell with vacuum): 4.1 to 12 min each on 16 vCPUs (AMD EPYC), summing to 22 min.", "Together these used 26 vCPU-hours.", "These runs were for 3 cuts of its faces together."]}}